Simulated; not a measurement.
{"formula": "ZrS2", "space_group": "P-3m1", "property": "the electronic and static permittivities, Born charges and optical vibrations at Γ", "method": {"name": "the dielectric response, starting from the crystal as relaxed in HSEsol", "program": "our DFT code", "run_in": "HSEsol", "as_run": ["Our DFT code calculated the response to a field and the vibrations at Γ by perturbation theory in HSEsol, for the relaxed crystal."], "by_quantity": ["birefringence: HSEsol, of the electrons alone, at long wavelengths; in size", "refractive index: HSEsol, of the electrons alone, at long wavelengths"], "in_general": "Perturbation theory gives the electronic permittivity and, except in most magnets, the Born charges. Where it can't take the ground state's functional, another stands in. Harmonic vibrations give the ions' part. Against measurements, r²SCAN's electronic permittivity was typically 5% off (HSE06's 2%), at worst 31% high or 66% low, and the top frequency 3%. Across 120 crystals, r²SCAN's static permittivity was typically 4% off below 20, and 21% above. Our DFT code gives the electrons' response and force constants. A repeat uses VASP. Our own scripts take slopes where runs give only forces or Berry phases, impose symmetry and sum rules, find the modes, and apply Gonze and Lee's formulas."}, "notes": ["Our DFT code calculated the response to a field and the vibrations at Γ by perturbation theory in HSEsol, for the relaxed crystal."], "values": {"electronic_permittivity": 7.33, "static_permittivity": 27.5, "refractive_index": 2.707, "birefringence": 0.822, "lowest_optical_vibration_at_Γ_in_cm⁻¹": 167, "highest_vibration_at_Γ_without_the_longitudinal_shift_in_cm⁻¹": 342, "highest_vibration_at_Γ_with_the_longitudinal_shift_in_cm⁻¹": 363}, "structure": {"cell": {"a": 3.643, "c": 5.997}, "sites": [["Zr", "1a", 0, 0, 0], ["S", "2d", "1/3", "2/3", 0.2392]], "relaxed_in": "HSEsol", "starting_structure": "a calculated one from the Materials Project"}, "notes_on_the_results": {"notes": ["Electronic permittivity ε∞, with the ions held: 8.72 in the plane of a and b and 4.54 along c, with a mean of 7.33. Well below the gap and above the vibrations, the mean gives a refractive index of 2.707, and the birefringence is 0.822, with the lower index for a field along c.", "Born charges in e, as means over directions: Zr +5.06 (principal values +1.88, +6.65 and +6.65), S −2.53 (principal values −3.32, −3.32 and −0.94).", "Static permittivity, with the ions free and the cell held: 38.6 in the plane of a and b and 5.11 along c, with a mean of 27.5. Of the 20.1 that the ions add to the mean, 20.0 comes from the vibration at 167 cm⁻¹ (kinetic energy 59% S and 41% Zr). The polar vibrations' mean frequency, weighted by what each adds and taken over inverse squares, is 168 cm⁻¹.", "Optical vibrations at Γ, without the longitudinal shift, in cm⁻¹: 167* (×2), 258 (×2), 323, 342*. Those marked * are infrared-active. The lowest one's kinetic energy is 59% S and 41% Zr, and the highest one's 59% S and 41% Zr. With the field that a long polar wave brings, the highest frequency in any direction is 363 cm⁻¹."]}, "run_times": {"this_calculation": ["Our DFT code, HSEsol DFPT Γ-point phonons with their ground state (3 atoms, 243 k-points): 1.7 min on 16 vCPUs (Intel Xeon).", "Our DFT code, HSEsol single point (3 atoms, 75 k-points): 4 s on 16 vCPUs (AMD EPYC).", "Our DFT code, HSEsol DFPT permittivity and Born charges with their ground state (3 atoms, 75 k-points, 600-point k-mesh for the field's response in a reduced basis, 1,568-point k-mesh for the sum of the electric susceptibility, 32-point k-mesh for the exact exchange in that response): 2.2 min on 16 vCPUs (Intel Xeon).", "Together these used 63 vCPU-minutes."]}}